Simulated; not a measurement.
{"formula": "Sc2MgZnGa2", "space_group": "P-6m2", "property": "electric field gradients and quadrupole couplings", "method": {"name": "r²SCAN", "program": "dft", "known_error": "In our tests on 74 crystals, 83 quadrupole couplings of various elements lay typically 10% from the measured ones, and within 25% four times in five, though small ones can be far off."}, "notes": ["The gradients are for atoms at rest. Vzz is the tensor's principal value of largest size. A coupling is the size of eQVzz/h, for the isotope's tabulated quadrupole moment Q (Stone, IAEA, INDC(NDS)-0833, 2021). A site's number counts its element's sites in the structure's order."], "caution": "Some of these results are doubtful; see the notes after them.", "values": {"sites": {"Sc": {"Vzz_1e21_V_per_m2": -2.87, "asymmetry": 0.0, "isotope": "45Sc", "quadrupole_coupling_size_MHz": 15.3, "highest_NQR_line_MHz": 3.27}, "Mg": {"Vzz_1e21_V_per_m2": 2.12, "asymmetry": 0.0, "isotope": "25Mg", "quadrupole_coupling_size_MHz": 10.2, "highest_NQR_line_MHz": 3.06}, "Zn": {"Vzz_1e21_V_per_m2": 4.9, "asymmetry": 0.0, "isotope": "67Zn", "quadrupole_coupling_size_MHz": 14.5, "highest_NQR_line_MHz": 4.34}, "Ga1": {"Vzz_1e21_V_per_m2": 2.0, "asymmetry": 0.0, "Vzz_axis": "along c", "isotope": "69Ga", "quadrupole_coupling_size_MHz": 8.27, "highest_NQR_line_MHz": 4.13}, "Ga2": {"Vzz_1e21_V_per_m2": 7.14, "asymmetry": 0.0, "Vzz_axis": "along c", "isotope": "69Ga", "quadrupole_coupling_size_MHz": 29.5, "highest_NQR_line_MHz": 14.8}}}, "structure": {"cell": {"a": 4.417, "c": 6.536}, "sites": [["Sc", "2g", 0, 0, 0.2544], ["Mg", "1c", "1/3", "2/3", 0], ["Zn", "1f", "2/3", "1/3", 0.5], ["Ga", "1d", "1/3", "2/3", 0.5], ["Ga", "1e", "2/3", "1/3", 0]], "relaxed_in": "r²SCAN", "starting_structure": "a calculated one from the Open Quantum Materials Database"}, "ground_state": {"method": "r²SCAN", "program": "dft", "energy_above_hull_meV_per_atom": 79, "magnetic_order": "none"}, "notes_on_the_results": {"notes": ["By Löwdin's projections, Ga1's p orbital along the axis of Vzz holds 1.08 electrons, and the two across it 1.09 each on average; Ga2's p orbital along the axis of Vzz holds 1.03 electrons, and the two across it 1.15 each on average. These counts move charge from anions to cations, so they compare only between sites with like neighbours, and to about 0.03 electron. In our tests an imbalance of under 0.2 electron followed the gradient poorly.", "At Sc, Mg and Zn, a coarser mesh of k-points may change the gradient by up to a quarter, or by 0.04 × 10²¹ V/m² where it is small."]}, "run_times": {"this_property": ["r²SCAN single point with electric field gradients (6 atoms, 4,693 k-points): 15 s on 16 vCPUs (AMD EPYC).", "r²SCAN single point with electric field gradients (6 atoms, 2,250 k-points): 43 s on 4 vCPUs (Intel Xeon).", "r²SCAN single point (6 atoms, 968 k-points): 23 s on 4 vCPUs (AMD EPYC).", "Together these used 8.4 vCPU-minutes."]}}